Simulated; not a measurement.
{"formula": "CsCaBr3", "space_group": "I4/mcm", "property": "band gap", "method": {"name": "HSE06, without phonons or spin–orbit coupling, but for the values that name the coupling", "program": "dft"}, "notes": ["Coordinates of k are in the reciprocal axes of the conventional cell."], "structure": {"cell": {"a": 7.928, "c": 11.439}, "sites": [["Cs", "4b", 0, 0.5, 0.25], ["Ca", "4c", 0, 0, 0], ["Br", "4a", 0, 0, 0.25], ["Br", "8h", 0.2099, 0.7099, 0]], "relaxed_in": "r²SCAN+rVV10", "starting_structure": "a guess, made by putting other elements into another crystal's structure, and relaxing or resizing it with learned potentials"}, "values": {"band_gap_eV": 5.83, "gap_type": "indirect, but nearly direct", "valence_top_at": "zone-boundary point k = (0.5, 0.5, 0)", "conduction_bottom_at": "Γ", "least_direct_gap_eV": 5.84, "least_direct_gap_at": "Γ", "band_gap_with_spin_orbit_eV": 5.74}, "ground_state": {"method": "r²SCAN+rVV10", "program": "dft", "energy_above_hull_meV_per_atom": 0, "band_gap_eV": 5.29, "magnetic_order": "none"}, "notes_on_the_results": {"notes": ["The gap with spin–orbit coupling is HSE06's, less the 0.09 eV that the coupling takes from the gap in r²SCAN on this structure."], "on_the_method": {"known_error": "In our tests on ten ionic halides to which it gave 4 to 6 eV, HSE06 was 1.1 to 2.6 eV narrower than the measured band gap."}}, "run_times": {"this_property": ["HSE06 single point with band energies (10 atoms, 16 k-points, bands at 2 k-points): 17 s on 16 vCPUs (Intel Xeon).", "r²SCAN single point, 2 runs (10 atoms): 6 s (3×3×3 k-mesh) and 13 s (5×5×5 k-mesh) on 4 vCPUs (Intel Xeon).", "r²SCAN single point with band energies, 2 runs (10 atoms, 3×3×3 k-mesh): 12 s (bands at 30 k-points) and 12 s (bands at 7 k-points) on 4 vCPUs (Intel Xeon).", "r²SCAN+SOC single point with band energies (10 atoms, 3×3×3 k-mesh, with a search for the band edges over many further k-points): 13 s on 16 vCPUs (Intel Xeon).", "Together these used 11 vCPU-minutes.", "Of these, the runs added for a study of the band edges with spin–orbit coupling (methods run: r²SCAN, r²SCAN+SOC) used 6.3 vCPU-minutes.", "A calculation may also rest on runs that weren't added for it."]}}